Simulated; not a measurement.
{"formula": "K2CeI4Br2", "space_group": "C2/m", "property": "orbital make-up of the electronic states", "method": {"name": "r²SCAN+rVV10, with Löwdin's projections of the states", "program": "our DFT code", "known_error": "In our tests on 61 crystals, our DFT code and VASP agreed within 0.05 eV on a centre and 1 point on a share nine times in ten, but another choice of orbitals often changes a share by 10 to 60% of itself, and typically moves a centre by 0.1 eV, or by 0.3 for an early metal's d and 0.7 for a metal's p."}, "notes": ["Our DFT code projects the states on free atoms' orbitals, made orthogonal by Löwdin's method, and our own script averages over energy, so counts and shares are approximate.", "A shell's centre is the mean energy of the middle 80% of its filled states, over all its element's atoms, and its marks are the means around their 10% and 90% points. Its count includes its share of the bonds, so a formally empty shell has one too.", "Energies are from the valence-band top, and states are counted down to −12 eV, or −17 for K 3p, Ce 5d, I 5p and Br 4p. A shell may have gaps between its marks, so its centre is a mean and needn't be a level. Weight in a distant band can pull a mark far out, and the centre too.", "The shares of the highest filled and the lowest empty state are means over any states that are degenerate with them. Those within 0.3 eV can differ, since a flatter band nearby can outweigh that state.", "The rest of the states lies in shells that aren't named, such as most elements' outer s, or in no orbital, as between the atoms. Most metals' empty p shells aren't projected on, so their neighbours' counts and shares take in part of that weight.", "The d shell of Ce is wide enough to take in part of the neighbours' states, so its weight in the filled states can be too high.", "These states are calculated without spin–orbit coupling, which would split Br 4p, Ce 4f and I 5p.", "The remaining notes are on the crystal's structure and ground state.", "r²SCAN leaves the 4f electron of trivalent Ce at the Fermi level, which can make an insulator a metal. A partly filled 4f shell has several states in r²SCAN, and a calculation can end in one that is up to 0.1 eV per atom above the lowest."], "caution": "The crystal's structure or ground state is in some doubt; see the notes after the results.", "values": {"filled_shells": {"K 3p": {"electrons_per_atom": 6.0, "centre_eV": -13.04, "lower_mark_eV": -13.1, "upper_mark_eV": -13.0}, "Ce 5d": {"electrons_per_atom": 2.1, "centre_eV": null, "lower_mark_eV": null, "upper_mark_eV": -1.2}, "Ce 4f": {"electrons_per_atom": 1.0, "centre_eV": -0.82, "lower_mark_eV": -1.7, "upper_mark_eV": -0.4}, "I 5p": {"electrons_per_atom": 5.3, "centre_eV": -1.23, "lower_mark_eV": -2.3, "upper_mark_eV": -0.4}, "Br 4p": {"electrons_per_atom": 5.4, "centre_eV": -1.85, "lower_mark_eV": -2.7, "upper_mark_eV": -0.8}}, "shares_within_0.3_eV_of_the_valence_band_top_percent": {"I 5p": 92, "Br 4p": 4, "Ce 4f": 2, "Ce 5d": 1, "the rest": 1}, "shares_within_0.3_eV_of_the_conduction_band_bottom_percent": {"Ce 4f": 96, "I 5p": 3, "Br 4p": 1}, "shares_of_the_highest_filled_state_percent": {"I 5p": 99, "Ce 5d": 1}, "shares_of_the_lowest_empty_state_percent": {"Ce 4f": 100}}, "structure": {"cell": {"a": 13.478, "b": 8.19, "c": 8.204, "beta": 127.03}, "sites": [["K", "4i", 0.2457, 0, 0.7585], ["Ce", "2a", 0, 0, 0], ["I", "8j", 0.0482, 0.2569, 0.3029], ["Br", "4i", 0.249, 0, 0.1613]], "relaxed_in": "r²SCAN+rVV10", "starting_structure": "a calculated one from the Alexandria database"}, "ground_state": {"method": "r²SCAN+rVV10", "program": "our DFT code", "energy_above_hull_meV_per_atom": 60, "magnetic_order": "none"}, "notes_on_the_results": {"notes": ["Part of Ce 5d lies far down, among the s bands, which pull its lower mark down to −11.5 eV, and can pull its centre too, which comes out at −2.90 eV, so neither is given as a value.", "The highest energy at which K 3p holds most of the states is −12.93 eV, and the next band begins 1.25 eV above that.", "The remaining notes are on the crystal's structure and ground state.", "At its size, the gap in r²SCAN+rVV10 is typically 20 to 40% too narrow, by our tests, and can be under half the real one.", "Its Ce comes out tetravalent, with no moment, which is doubtful in a compound without N, O, F or Cl: in our tests Ce was trivalent in all 30 such compounds that had a gap and a measured structure, though most of their formulas ask for that. So the real crystal, if it exists, may have moments on Ce, and then a narrower gap or none, whatever the method's usual error."]}, "run_times": {"this_property": ["Our DFT code, r²SCAN+rVV10 single point with density of states (9 atoms, 5×5×5 k-mesh, 10×10×10 k-mesh for the density of states): 68 s on 16 vCPUs (Intel Xeon)."]}}